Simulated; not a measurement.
{"material": "IrSi on GaN(0001)", "family": "contacts to nitride semiconductors", "design": {"semiconductor": "GaN", "face": "(0001)", "contact": "IrSi"}, "name": "IrSi on GaN(0001)", "semiconductor": "GaN", "semiconductor_face": "(0001)", "contact": "IrSi", "contact_structure": "MnP type", "contact_space_group": "Pnma", "spin": "none, so any magnetic order is left out", "terminating_element": null, "segregated_element": null, "method": "Periodic cells of alternating semiconductor and contact, each with two interfaces and its own orientation of the contact, which takes the strain. The learned potential PET-MAD chose each cell's endings and arrangement. Our DFT code then relaxed all but the semiconductor's middle in r²SCAN (PAW, 480 eV). A barrier joins r²SCAN's Fermi level to the bulk's HSE06 band edges through the electrostatic potential in that middle, with spin–orbit coupling in the valence edge. It is the named face's, and the interface energy is the mean of that face's and the opposite one's. The interface energy is against the bulk semiconductor and the strained contact, whose strain energy is the learned potential's, at the chemical potentials given, which are in the middle of any range that is left free, and against the pure element for any added atoms. That with no reservoir has each cell at the potentials that favour it least, of those that the two crystals allow. A relaxation has settled once its forces are under 0.12 eV/Å and the next step promises under 0.03 eV, or once they are under 0.35 eV/Å and two steps have gained under 0.03 eV.", "check_against_measurements": {"summary": "This method failed its comparison with measurements on such contacts. Against published electron barriers of 13 contacts on GaN and AlN, it was 1.16 eV off (root mean square), though studies of n-type and p-type layers differ by more than that among themselves. Within one study, the difference between two contacts was 1.00 eV off, which is worse than the 0.42 eV of predicting none. AlGaN₂, BN, most compounds and interface energies are unchecked. That comparison came before the search was made to favour stoichiometric faces, and a rerun of most of its cases was still worse than predicting none. The calculated gaps of GaN and AlN are 3.15 and 5.61 eV, against a measured 3.43 (Liu et al., MRS Proceedings) and 6.02 (Physical Review B 82, 075208, 2010). So these values are this method's, and aren't known to be a real contact's.", "properties": {}}, "notes": ["with one cell, the barrier is that of the arrangement found, and another search could give a different one", "on this polar face the barrier is rough, as the potential's slope in the semiconductor's middle is followed in a straight line to the face", "every interface is clean and at 0 K; the search lets the outer 3 to 4 Å of each crystal mix, which for a reactive metal can take up most or all of the contact, as that may be only 11 Å thick", "the search is short and can miss the lowest arrangement, and the barriers have no image lowering or band bending", "the k-mesh is shifted to leave out the zone's centre, so states at a band's very edge aren't sampled; a negative barrier means that the Fermi level lies in the band, and its size is rough", "VASP supplied the band edges' small steps from the k-mesh to the true extrema, and the spin–orbit shift", "in choosing the cells, any more or less N than a stoichiometric face has was priced at whichever end of the semiconductor's range of chemical potentials favours it least", "the search could add or remove outer atoms, so the element that meets the contact needn't be the one that usually ends this face"], "caution": "Some of these results are doubtful; see the notes after them.", "electron_barrier_eV": 2.0, "hole_barrier_eV": 1.15, "hse06_band_gap_eV": 3.15, "interface_energy_J_per_m2": 1.21, "interface_energy_with_no_reservoir_J_per_m2": 1.21, "values_are": "means over the cells", "cells_without_a_result": 0, "barrier_standard_error_eV": 0.27, "barrier_standard_error_is": "from the 0.27 eV by which such a contact's cells usually scatter", "chemical_potentials_against_the_elements_eV": {"Ga": -0.65, "N": -0.65, "Ir": -0.73, "Si": -0.73}, "cells": [{"contact_face": "(010)", "contact_strains_percent": [1.8, -0.4], "area_angstrom2": 35.2, "formula": "Ga36Ir16N36Si16", "electron_barrier_eV": 2.0, "hole_barrier_eV": 1.15, "interface_energy_J_per_m2": 1.21, "rough_electron_barrier_at_the_opposite_face_eV": 0.84, "k_mesh": [6, 4, 1], "largest_force_eV_per_angstrom": 0.089, "relaxation_settled": true, "thickest_mixed_layer_angstrom": 0.0, "contact_atoms": 32, "contact_atoms_over_3.6_angstrom_from_the_semiconductors": 22, "structure_from_the_learned_potential": {"lattice_angstrom": [[0.0, 5.523, 0.0], [-6.377, 0.0, 0.0], [-1.591, 0.708, 36.724]], "species": ["Si", "Si", "Ir", "Ir", "Si", "Si", "Ir", "Ir", "Ir", "Ir", "Si", "Si", "N", "N", "N", "N", "Ga", "Ga", "Ga", "Ga", "N", "N", "N", "N", "Ga", "Ga", "Ga", "Ga", "N", "N", "N", "N", "Ga", "Ga", "Ga", "Ga", "N", "N", "N", "N", "Ga", "Ga", "Ga", "Ga", "N", "N", "N", "N", "Ga", "Ga", "Ga", "Ga", "N", "N", "N", "N", "Ga", "Ga", "Ga", "Ga", "N", "N", "N", "N", "Ga", "Ga", "Ga", "Ga", "N", "N", "N", "N", "Ga", "Ga", "Ga", "Ga", "N", "N", "N", "N", "Ga", "Ga", "Ga", "Ga", "Si", "Si", "Ir", "Ir", "Ir", "Ir", "Si", "Si", "Si", "Si", "Ir", "Ir", "Si", "Ir", "Ir", "Si", "Ir", "Si", "Si", "Ir"], "cartesian_positions_angstrom": [[-5.173, 2.343, -15.676], [-2.787, 5.105, -15.678], [-1.09, 3.358, -15.654], [-0.493, 0.596, -15.657], [-2.039, 1.602, -14.071], [-5.922, 4.363, -14.07], [-4.192, 0.634, -14.048], [-3.77, 3.396, -14.048], [-0.434, 0.488, -12.73], [-1.148, 3.249, -12.731], [-2.73, 5.159, -12.465], [-5.231, 2.399, -12.463], [-3.158, 5.464, -10.757], [-4.803, 2.703, -10.756], [-0.036, 0.051, -10.651], [-1.548, 2.812, -10.649], [-4.813, 4.605, -10.143], [-3.147, 1.843, -10.143], [-1.556, 4.602, -9.964], [-0.028, 1.84, -9.964], [-4.781, 4.598, -8.167], [-3.184, 1.837, -8.167], [-1.594, 4.607, -8.045], [-6.371, 1.845, -8.045], [-3.203, 0.009, -7.471], [-4.762, 2.77, -7.471], [-6.359, 5.516, -7.44], [-1.606, 2.755, -7.44], [-3.194, 0.005, -5.522], [-4.774, 2.766, -5.522], [0.008, -0.004, -5.501], [-1.599, 2.757, -5.501], [-4.777, 4.601, -4.86], [0.006, 1.843, -4.868], [-1.597, 4.604, -4.868], [-3.19, 1.84, -4.86], [-4.783, 4.602, -2.917], [0.0, 1.841, -2.917], [-1.594, 4.602, -2.917], [-3.188, 1.841, -2.917], [-3.188, 0.0, -2.277], [-4.783, 2.761, -2.277], [0.0, 0.0, -2.277], [-1.594, 2.761, -2.277], [-3.188, 0.0, -0.32], [-4.783, 2.761, -0.32], [0.0, 0.0, -0.32], [-1.594, 2.761, -0.32], [-4.783, 4.602, 0.32], [0.0, 1.841, 0.32], [-1.594, 4.602, 0.32], [-3.188, 1.841, 0.32], [-4.783, 4.602, 2.277], [0.0, 1.841, 2.277], [-1.594, 4.602, 2.277], [-3.188, 1.841, 2.277], [-3.188, 0.0, 2.917], [-4.783, 2.761, 2.917], [0.0, 0.0, 2.917], [-1.594, 2.761, 2.917], [-3.188, 0.001, 4.868], [-4.78, 2.759, 4.87], [-0.005, -0.003, 4.87], [-1.598, 2.762, 4.868], [-4.781, 4.604, 5.503], [-0.003, 1.842, 5.503], [-1.6, 4.6, 5.519], [-3.184, 1.838, 5.519], [-4.783, 4.605, 7.446], [-0.006, 1.844, 7.445], [-3.18, 1.836, 7.475], [-1.608, 4.597, 7.474], [-4.789, 2.765, 8.084], [-6.376, 0.004, 8.084], [-1.582, 2.757, 8.129], [-3.206, 5.518, 8.129], [-6.384, 0.001, 10.0], [-4.786, 2.762, 10.0], [-3.231, 5.519, 10.099], [-1.561, 2.758, 10.1], [-3.196, 1.864, 10.697], [-1.596, 4.626, 10.699], [-6.322, 1.81, 10.775], [-4.846, 4.571, 10.773], [-1.108, 5.096, 13.033], [-3.664, 2.336, 13.038], [-5.919, 1.419, 13.29], [-5.229, 4.181, 13.289], [-2.145, 1.324, 14.678], [-2.625, 4.085, 14.675], [-4.326, 0.332, 14.64], [-0.443, 3.093, 14.644], [-3.587, 2.358, 16.26], [-1.183, 5.12, 16.259], [-5.3, 4.093, 16.301], [-5.844, 1.332, 16.298], [-4.343, 0.305, 17.847], [-2.114, 1.324, 17.911], [-2.652, 4.086, 17.911], [-0.425, 3.066, 17.849], [-5.308, 4.085, 19.427], [-1.162, 5.106, 19.474], [-3.605, 2.346, 19.474], [-5.834, 1.324, 19.428]]}, "structure_relaxed_in_r2scan": {"lattice_angstrom": [[0.0, 5.523, 0.0], [-6.377, 0.0, 0.0], [-1.59, 0.723, 36.635]], "species": ["Si", "Si", "Ir", "Ir", "Si", "Si", "Ir", "Ir", "Ir", "Ir", "Si", "Si", "N", "N", "N", "N", "Ga", "Ga", "Ga", "Ga", "N", "N", "N", "N", "Ga", "Ga", "Ga", "Ga", "N", "N", "N", "N", "Ga", "Ga", "Ga", "Ga", "N", "N", "N", "N", "Ga", "Ga", "Ga", "Ga", "N", "N", "N", "N", "Ga", "Ga", "Ga", "Ga", "N", "N", "N", "N", "Ga", "Ga", "Ga", "Ga", "N", "N", "N", "N", "Ga", "Ga", "Ga", "Ga", "N", "N", "N", "N", "Ga", "Ga", "Ga", "Ga", "N", "N", "N", "N", "Ga", "Ga", "Ga", "Ga", "Si", "Si", "Ir", "Ir", "Ir", "Ir", "Si", "Si", "Si", "Si", "Ir", "Ir", "Si", "Ir", "Ir", "Si", "Ir", "Si", "Si", "Ir"], "cartesian_positions_angstrom": [[-5.221, 2.332, -15.647], [-2.746, 5.094, -15.648], [-1.098, 3.325, -15.637], [-0.491, 0.565, -15.636], [-2.046, 1.575, -14.041], [-5.92, 4.337, -14.041], [-4.234, 0.644, -14.089], [-3.732, 3.405, -14.09], [-0.4, 0.48, -12.718], [-1.189, 3.241, -12.719], [-2.746, 5.155, -12.485], [-5.22, 2.395, -12.486], [-3.162, 5.464, -10.768], [-4.803, 2.703, -10.768], [-0.046, 0.057, -10.63], [-1.542, 2.818, -10.63], [-4.822, 4.608, -10.16], [-3.144, 1.847, -10.16], [-1.564, 4.605, -9.964], [-0.024, 1.844, -9.964], [-4.783, 4.6, -8.172], [-3.184, 1.839, -8.172], [-1.598, 4.611, -8.038], [-6.369, 1.85, -8.038], [-3.206, 0.011, -7.477], [-4.761, 2.772, -7.477], [-6.36, 5.517, -7.446], [-1.607, 2.756, -7.446], [-3.196, 0.008, -5.522], [-4.773, 2.769, -5.522], [0.008, -0.002, -5.501], [-1.6, 2.759, -5.501], [-4.778, 4.604, -4.862], [0.006, 1.845, -4.872], [-1.598, 4.607, -4.872], [-3.191, 1.842, -4.862], [-4.783, 4.602, -2.917], [0.0, 1.841, -2.917], [-1.594, 4.602, -2.917], [-3.188, 1.841, -2.917], [-3.188, 0.0, -2.277], [-4.783, 2.761, -2.277], [0.0, 0.0, -2.277], [-1.594, 2.761, -2.277], [-3.188, 0.0, -0.32], [-4.783, 2.761, -0.32], [0.0, 0.0, -0.32], [-1.594, 2.761, -0.32], [-4.783, 4.602, 0.32], [0.0, 1.841, 0.32], [-1.594, 4.602, 0.32], [-3.188, 1.841, 0.32], [-4.783, 4.602, 2.277], [0.0, 1.841, 2.277], [-1.594, 4.602, 2.277], [-3.188, 1.841, 2.277], [-3.188, 0.0, 2.917], [-4.783, 2.761, 2.917], [0.0, 0.0, 2.917], [-1.594, 2.761, 2.917], [-3.187, 0.007, 4.864], [-4.779, 2.763, 4.866], [-0.006, 0.002, 4.866], [-1.598, 2.768, 4.864], [-4.781, 4.61, 5.502], [-0.004, 1.848, 5.502], [-1.601, 4.605, 5.52], [-3.184, 1.844, 5.521], [-4.783, 4.615, 7.442], [-0.004, 1.854, 7.442], [-3.179, 1.844, 7.476], [-1.608, 4.605, 7.476], [-4.788, 2.775, 8.084], [-6.376, 0.014, 8.084], [-1.581, 2.764, 8.127], [-3.206, 5.525, 8.127], [-6.384, 0.023, 10.002], [-4.781, 2.785, 10.002], [-3.23, 5.53, 10.108], [-1.559, 2.768, 10.109], [-3.198, 1.878, 10.688], [-1.591, 4.64, 10.69], [-6.316, 1.836, 10.772], [-4.85, 4.598, 10.772], [-1.13, 5.095, 13.071], [-3.645, 2.337, 13.076], [-5.916, 1.407, 13.257], [-5.236, 4.17, 13.26], [-2.112, 1.299, 14.705], [-2.66, 4.061, 14.705], [-4.333, 0.311, 14.638], [-0.439, 3.072, 14.638], [-3.606, 2.332, 16.267], [-1.165, 5.092, 16.267], [-5.291, 4.067, 16.303], [-5.857, 1.306, 16.301], [-4.351, 0.309, 17.833], [-2.088, 1.319, 17.884], [-2.682, 4.08, 17.887], [-0.419, 3.07, 17.833], [-5.293, 4.076, 19.443], [-1.152, 5.077, 19.438], [-3.617, 2.315, 19.438], [-5.855, 1.315, 19.442]]}}], "notes_on_the_results": {"notes": ["the learned potential has this contact's own cell up to 5% from r²SCAN's, so its choice of cells, and the strain energy that the interface energy rests on, are less sure"]}, "run_times": ["structure search with the learned potential PET-MAD, 2 runs (104 atoms): 456 to 482 s each on 16 vCPUs (Intel Xeon).", "r²SCAN relaxation in our DFT code (104 atoms): 44 s on 16 vCPUs (AMD EPYC).", "r²SCAN single point in our DFT code (104 atoms): 373 s on 16 vCPUs (AMD EPYC)."]}